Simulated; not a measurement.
{"formula": "HgZnO2", "space_group": "R-3m", "property": "Seebeck coefficient against doping and temperature", "of": {"carriers": "holes"}, "method": {"name": "Boltzmann equation at a constant relaxation time, on HSE06's bands with spin–orbit coupling, as our own script fitted them to its levels and r²SCAN's", "program": "The DFT code and BoltzTraP2 26.3.1", "known_error": "In our only tests with gaps over 1 eV in r²SCAN, on three oxides and TiCoSb, whose gaps reach 2.2 eV, it fell short of all 14 measured coefficients, typically by a third."}, "notes": ["BoltzTraP2 interpolated the bands from 497 k-points that symmetry leaves distinct, and misses further points near the edges by about 1 meV.", "Each mass is that of one parabolic band with as many holes and the same conductivity or Seebeck coefficient.", "The values without an axis are for grains of all orientations side by side.", "While one sign of carrier conducts, the coefficient depends on how the relaxation time changes with energy, and not on its length. The second set of values has scattering in proportion to the density of states, which in doped crystals missed measurements by more, nearly always falling short, and sometimes had the wrong sign.", "Doping only moves the Fermi level in the static crystal's bands, which is crude at 10²¹ per cm³. Phonon drag and polarons are left out, and whether the crystal can be so doped or so heated isn't calculated.", "The remaining notes are on the crystal's structure and ground state.", "The gap of an oxide of Zn, Cd, In or tetravalent Sn in r²SCAN is often half the real one."], "caution": "Some of these results are doubtful; see the notes after them.", "values": {"net_doping_per_cm3": [1e+18, 1e+19, 1e+20, 1e+21], "seebeck_coefficient_microvolt_per_K": {"300 K": [724, 526, 330, 151], "600 K": [807, 609, 411, 217], "900 K": [847, 648, 450, 253]}, "seebeck_coefficient_with_scattering_by_density_of_states_microvolt_per_K": {"300 K": [664, 466, 273, 114], "600 K": [770, 572, 375, 191], "900 K": [823, 625, 427, 235]}, "seebeck_coefficient_by_axis_microvolt_per_K": {"a": {"300 K": [729, 530, 335, 155], "600 K": [811, 612, 414, 220], "900 K": [850, 651, 453, 256]}, "c": {"300 K": [719, 521, 325, 146], "600 K": [802, 604, 406, 213], "900 K": [843, 644, 446, 250]}}, "conductivity_over_relaxation_time_1e18_per_ohm_m_s": {"300 K": [0.023, 0.23, 2.3, 22], "600 K": [0.022, 0.22, 2.2, 22], "900 K": [0.021, 0.21, 2.1, 21]}, "conductivity_over_relaxation_time_by_axis_1e18_per_ohm_m_s": {"a": {"300 K": [0.019, 0.19, 1.9, 19], "600 K": [0.019, 0.19, 1.9, 19], "900 K": [0.018, 0.18, 1.8, 18]}, "c": {"300 K": [0.03, 0.3, 3.0, 29], "600 K": [0.028, 0.28, 2.8, 27], "900 K": [0.026, 0.26, 2.6, 26]}}, "fermi_level_below_the_valence_band_top_eV": {"300 K": [-0.15, -0.09, -0.03, 0.05], "600 K": [-0.36, -0.24, -0.12, 0.02], "900 K": [-0.58, -0.4, -0.22, -0.03]}, "conductivity_mass_in_electron_masses": {"300 K": [1.2, 1.2, 1.2, 1.3], "600 K": [1.3, 1.3, 1.3, 1.3], "900 K": [1.3, 1.3, 1.3, 1.4]}, "seebeck_mass_in_electron_masses": {"300 K": [6.0, 6.0, 6.0, 6.1], "600 K": [5.7, 5.7, 5.7, 5.5], "900 K": [5.1, 5.1, 5.1, 5.0]}, "highest_power_factor_over_relaxation_time_1e10_W_per_m_K2_s": {"300 K": 51, "600 K": 100, "900 K": 130}, "doping_at_that_power_factor_per_cm3": {"300 K": 1e+21, "600 K": 1e+21, "900 K": 1e+21}, "seebeck_coefficient_at_that_power_factor_microvolt_per_K": {"300 K": 151, "600 K": 217, "900 K": 253}, "gap_of_these_bands_eV": 2.28}, "structure": {"cell": {"a": 3.207, "c": 18.123}, "sites": [["Hg", "3a", 0, 0, 0], ["Zn", "3b", 0, 0, 0.5], ["O", "6c", 0, 0, 0.1095]], "relaxed_in": "r²SCAN", "starting_structure": "a calculated one from the Alexandria database"}, "ground_state": {"method": "r²SCAN", "program": "dft", "energy_above_hull_meV_per_atom": 58, "magnetic_order": "none"}, "notes_on_the_results": {"notes": ["The bands are r²SCAN's, corrected by a fit to HSE06's own levels at 68 k-points. Near the edges the fit misses a point that is left out of it by about 2 meV, on average.", "The bands have a gap of 2.28 eV, against a gap of 1.12 eV in r²SCAN with spin–orbit coupling.", "Within 0.3 eV of their top, the valence bands have maxima at the zone-boundary point k = (0, 0.5, 1) (3 valleys) and at Γ (one valley, 0.12 eV lower). Here k is in the reciprocal axes of the conventional cell. Valleys with a barrier of under 15 meV between them count as one.", "The highest power factor is sought among the dopings of 10¹⁷ to 10²¹ per cm³ that give the coefficient the carriers' own sign, and leave the Fermi level within 0.5 eV of the gap. At 300, 600 and 900 K it is still rising at one of those limits."]}, "run_times": {"this_property": ["r²SCAN+SOC single point with band energies, 5 runs (4 atoms, 196 k-points): from 9 s (bands at 28 k-points) to 15 s (bands at 91 k-points) on 4 vCPUs (AMD EPYC), summing to 59 s.", "r²SCAN+SOC single point with band energies (4 atoms, 196 k-points, bands at 275 k-points): 9 s on 16 vCPUs (AMD EPYC).", "Gaussian-process model of a hybrid's correction to the bands, 3 runs: 1 to 2 s each on 4 vCPUs (AMD EPYC), summing to 5 s.", "HSE06+SOC single point with band energies, 2 runs (4 atoms, 196 k-points, light settings): 27 s (bands at 22 k-points) and 34 s (bands at 18 k-points) on 16 vCPUs (AMD EPYC).", "BoltzTraP2, band interpolation and Boltzmann transport (4 atoms, 5 bands, 497 irreducible k-points): 12 s on 4 vCPUs (AMD EPYC).", "BoltzTraP2, band interpolation and search for valleys (4 atoms, 5 bands, 497 irreducible k-points): 8 s on 4 vCPUs (AMD EPYC).", "Together these used 24 vCPU-minutes."]}}